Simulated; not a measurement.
{"formula": "Ag2CdGeS4", "space_group": "Pmn2_1", "property": "electric field gradients and quadrupole couplings", "method": {"name": "r²SCAN", "program": "dft", "known_error": "In our tests on 74 crystals, 83 quadrupole couplings of various elements lay typically 10% from the measured ones, and within 25% four times in five, though small ones can be far off."}, "notes": ["The gradients are for atoms at rest. Vzz is the tensor's principal value of largest size. A coupling is the size of eQVzz/h, for the isotope's tabulated quadrupole moment Q (Stone, IAEA, INDC(NDS)-0833, 2021). A site's number counts its element's sites in the structure's order.", "The remaining notes are on the crystal's structure and ground state.", "r²SCAN puts Cu's and Ag's filled d levels too high, so such a compound's gap is typically 0.6 to 1.1 eV too narrow, and can close."], "values": {"sites": {"Ag": {"Vzz_1e21_V_per_m2": 4.38, "asymmetry": 0.77}, "Cd": {"Vzz_1e21_V_per_m2": 2.72, "asymmetry": 0.39}, "Ge": {"Vzz_1e21_V_per_m2": 0.66, "asymmetry": 0.51, "isotope": "73Ge", "quadrupole_coupling_size_MHz": 3.11, "highest_NQR_line_MHz": 0.507}, "S1": {"Vzz_1e21_V_per_m2": 13.1, "asymmetry": 0.59, "Vzz_axis": "towards a neighbouring Ge", "isotope": "33S", "quadrupole_coupling_size_MHz": 22.0, "highest_NQR_line_MHz": 11.6}, "S2": {"Vzz_1e21_V_per_m2": 13.8, "asymmetry": 0.42, "Vzz_axis": "along c (towards a neighbouring Ge)", "isotope": "33S", "quadrupole_coupling_size_MHz": 23.2, "highest_NQR_line_MHz": 11.9}, "S3": {"Vzz_1e21_V_per_m2": 11.8, "asymmetry": 0.31, "Vzz_axis": "towards a neighbouring Ge", "isotope": "33S", "quadrupole_coupling_size_MHz": 19.8, "highest_NQR_line_MHz": 10.1}}}, "structure": {"cell": {"a": 7.785, "b": 7.102, "c": 6.654}, "sites": [["Ag", "4b", 0.2411, 0.1729, 0], ["Cd", "2a", 0, 0.3583, 0.4805], ["Ge", "2a", 0, 0.6739, 0.9847], ["S", "2a", 0, 0.3818, 0.8652], ["S", "2a", 0, 0.6802, 0.3191], ["S", "4b", 0.2318, 0.8313, 0.8779]], "relaxed_in": "r²SCAN", "starting_structure": "a calculated one from the Materials Project"}, "ground_state": {"method": "r²SCAN", "program": "dft", "energy_above_hull_meV_per_atom": 0, "magnetic_order": "none"}, "notes_on_the_results": {"notes": ["By Löwdin's projections, S1's p orbital along the axis of Vzz holds 1.35 electrons, and the two across it 1.76 each on average; S2's p orbital along the axis of Vzz holds 1.35 electrons, and the two across it 1.77 each on average; S3's p orbital along the axis of Vzz holds 1.36 electrons, and the two across it 1.75 each on average. These counts move charge from anions to cations, so they compare only between sites with like neighbours, and to about 0.03 electron. They can explain a change of tens of percent in a gradient, but no smaller one."]}, "run_times": {"this_property": ["r²SCAN single point with electric field gradients (16 atoms, 120 k-points): 28 s on 4 vCPUs (AMD EPYC).", "r²SCAN single point (16 atoms, 120 k-points): 35 s on 4 vCPUs (AMD EPYC).", "Together these used 4.2 vCPU-minutes."]}}